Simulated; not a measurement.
{"formula": "LiPaNpO6", "space_group": "P-31c", "property": "relaxed structure and formation energy", "method": {"name": "r²SCAN", "program": "dft", "known_error": "On compounds of Pa to Cm in our tests, with or without rVV10, it missed over 50 measured formation enthalpies by 0.07 to 0.08 eV per atom and 147 volumes by 2.2% on average."}, "notes": ["A learned potential took the relaxation's first steps, and DFT finished it. No distortion of lower symmetry was looked for, except any that an order of spins or orbitals brings, so the crystal may be unstable against one.", "The values with spin–orbit coupling rest on a further run, with no atom moved and the spins started along c. All the others leave it out. With Pa to Cm we haven't tested the coupling's effect on the formation energy against measurement, and it can differ much between functionals and between programs.", "The hull is built from a list of measured and predicted phases of these elements, in the same method. Most of those were relaxed by a learned potential and then loosely by DFT, which in a few left the potential's cell as it was.", "In our tests the cohesive energies of Th to Cm missed by up to 1 eV per atom.", "The formation energy is relative to bcc Li, tetragonal Pa, α-Np and O₂ molecules.", "Our list of phases has no other structure of this formula, so none was compared.", "Few compounds of Pa have been made, so a missing competing phase is likelier than usual.", "A partly filled 5f shell has several states in r²SCAN, and a calculation can end in one that is up to 0.1 eV per atom above the lowest, with another gap and another ranking of the magnetic orders.", "The moments on neptunium are the spins alone, without the orbital moment, which opposes the spin and is usually as large or larger. The real moments on neptunium, and their order, may be quite different, or they may vanish.", "Protactinium and neptunium have no stable isotopes, so this crystal is radioactive.", "With spin–orbit coupling a gap in r²SCAN is usually too narrow, so it needn't be nearer the real one than the gap without.", "r²SCAN can choose the wrong magnetic order, or give one to a crystal that really has none."], "caution": "Some of these results are doubtful; see the notes after them.", "structure": {"cell": {"a": 5.276, "c": 9.813}, "sites": [["Li", "2c", "1/3", "2/3", 0.25], ["Pa", "2b", 0, 0, 0], ["Np", "2d", "2/3", "1/3", 0.25], ["O", "12i", 0.013, 0.3419, 0.6317]], "relaxed_in": "r²SCAN", "before_relaxation": {"source": "a calculated one from the Alexandria database", "space_group": "P-31c", "cell": {"a": 5.335, "c": 9.857}, "sites": [["Li", "2c", "1/3", "2/3", 0.25], ["Pa", "2b", 0, 0, 0], ["Np", "2d", "2/3", "1/3", 0.25], ["O", "12i", 0.0162, 0.3416, 0.6313]]}}, "values": {"formation_energy_eV_per_atom": -3.201, "energy_above_hull_meV_per_atom": 43, "cohesive_energy_eV_per_atom": 6.46, "band_gap_eV": 2.15, "gap_is_direct": true, "least_direct_gap_eV": 2.15, "density_g_per_cm3": 8.02, "volume_Å3_per_atom": 13.14, "magnetic_order": "antiferromagnetic", "kind_of_order_is_decided_in_this_method": false, "net_moment_μB_per_formula_unit": 0.0, "formation_energy_with_spin_orbit_eV_per_atom": -3.247, "band_gap_with_spin_orbit_eV": 1.83, "dimensions_of_bonding": 3, "is_polar": false, "nearest_neighbours_Å": {"Np–O": 2.06, "Li–O": 2.15, "Pa–O": 2.19}, "neighbours": {"Li": "6 O at 2.15 Å [LiO₆ octahedron, angles 85 to 93°]", "Pa": "6 O at 2.19 Å [PaO₆ octahedron]", "Np": "6 O at 2.06 Å [NpO₆ octahedron]", "O": "1 Np at 2.06 Å, 1 Li at 2.15 Å and 1 Pa at 2.19 Å"}, "shortest_distances_of_other_pairs_Å": {"Li–Np": 3.05, "Li–Pa": 3.91, "Pa–Np": 3.91}, "lowest_mixture_of_other_formulas": [{"formula": "LiPa3O8", "space_group": "Pm-3m", "share_of_atoms": 0.444, "formation_energy_eV_per_atom": -3.697, "structure_is_from": "Alexandria"}, {"formula": "NpO3", "space_group": "I4/mcm", "share_of_atoms": 0.296, "formation_energy_eV_per_atom": -2.971, "structure_is_by_analogy": true}, {"formula": "Li2NpO4", "space_group": "Pnma", "share_of_atoms": 0.259, "formation_energy_eV_per_atom": -2.779, "structure_is_by_analogy": true}], "energy_above_that_mixture_meV_per_atom": 43}, "notes_on_the_results": {"notes": ["The lowest orders that were compared lie within 1 meV per magnetic atom of each other, so in this method the crystal would order only below about 10 K, if at all, unless other pairs of spins couple more strongly.", "Through its 6 O, Li shares edges with 3 Np, and corners with 6 Pa. Through its 6 O, Pa shares corners with 6 Li and 6 Np. Through its 6 O, Np shares edges with 3 Li, and corners with 6 Pa.", "The magnetic order is undecided, since the lowest states are too close to rank with confidence.", "The band gap is direct, at M. The valence bands are as high at Γ, to within 0.01 eV. r²SCAN puts the filled 5f levels of neptunium too high and the empty ones too low, so the real gap may be much wider than r²SCAN's, as it was by 1.5 to 2 eV in our tests of three dioxides."]}, "run_times": {"relaxation_and_ground_state": ["The learned potential PET-OMat, first guess at the structure, which DFT may not use (18 atoms): 11 s on 4 vCPUs (AMD EPYC).", "r²SCAN single point, 6 runs (18 atoms): from 10 s (48 k-points, light settings) to 52 s (96 k-points, spin-polarised, light settings) on 4 vCPUs (Intel Xeon), summing to 3.3 min.", "r²SCAN single point, 12 runs (spin-polarised): from 18 s to 1.9 min (both of those: 36 atoms, 24 k-points, light settings) on 16 vCPUs, summing to 10 min.", "r²SCAN relaxation (18 atoms, 48 k-points, spin-polarised, 5 steps): 28 s on 16 vCPUs (Intel Xeon).", "r²SCAN single point with band energies, 2 runs (18 atoms, 196 k-points, spin-polarised): 36 s (bands at 21 k-points) and 55 s (bands at 52 k-points) on 16 vCPUs (Intel Xeon).", "r²SCAN single point with band energies (18 atoms, 32 k-points, bands at 10 k-points, spin-polarised): 77 s on 4 vCPUs (Intel Xeon).", "r²SCAN+SOC single point with band energies, 2 runs (18 atoms, 32 k-points): 2.0 min (bands at 10 k-points) and 9.3 min (with a search for the band edges over many further k-points) on 16 vCPUs (Intel Xeon).", "Together these used 6.5 vCPU-hours."]}}